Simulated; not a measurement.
{"formula": "RbNaOsO4", "space_group": "I-4", "property": "Mössbauer parameters", "of": {"nucleus": "189Os"}, "method": {"name": "r²SCAN", "program": "dft", "known_error": "These runs use's own PAW data, which differ from the ground state's."}, "notes": ["The parameters are for atoms at rest. Velocities are for the γ ray of 36.2 keV. The coupling is eQVzz, for the ground level's tabulated quadrupole moment Q of +860 mb (Stone, IAEA, INDC(NDS)-0833, 2021).", "The isomer shift is against a source of ¹⁸⁹Ir, from the density at the nucleus by a straight line that is fitted to the measured shifts of 5 sites. So few sites, none of them in an alloy, make the known error itself unsure, and three of them are complex ions, which we calculated in salts of our own choice. We haven't compared this nucleus's calculated couplings with measured ones.", "Spin–orbit coupling is left out, which can move the gradients at and beside Os. In our tests it moved some heavy elements' by next to nothing, and Bi's in Bi₂Se₃ by over half.", "The remaining notes are on the crystal's structure and ground state.", "The gap in r²SCAN is typically 20 to 30% too narrow, by our tests."], "values": {"sites": {"Os": {"isomer_shift_mm_per_s": -3.5, "quadrupole_coupling_mm_per_s": 17.41, "Vzz_1e21_V_per_m2": 24.4, "asymmetry": 0, "Vzz_axis": "along c"}}}, "structure": {"cell": {"a": 6.183, "c": 7.692}, "sites": [["Rb", "2a", 0, 0, 0], ["Na", "2b", 0, 0, 0.5], ["Os", "2c", 0, 0.5, 0.25], ["O", "8g", 0.1391, 0.2661, 0.3232]], "relaxed_in": "r²SCAN", "starting_structure": "a calculated one from the Alexandria database"}, "ground_state": {"method": "r²SCAN", "program": "dft", "energy_above_hull_meV_per_atom": 95, "magnetic_order": "none"}, "notes_on_the_results": {"notes": ["By Löwdin's projections in the DFT code, Os's d orbitals hold 5.68 electrons, and dxy + dx²−y² − (dxz + dyz)/2 − dz² is −0.76, with z along the axis of Vzz. These counts move charge from anions to cations, so they compare only between sites with like neighbours, and to about 0.03 electron. A positive imbalance makes Vzz more positive, but uneven p orbitals, which aren't counted, often outweigh it."]}, "run_times": {"this_property": ["r²SCAN single point with electric field gradients (7 atoms, 288 k-points): 25 s on 4 vCPUs (Intel Xeon).", "r²SCAN single point (7 atoms, 288 k-points): 23 s on 4 vCPUs (Intel Xeon).", "Together these used 3.2 vCPU-minutes."]}}